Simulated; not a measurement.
{"formula": "CaFeV(P2O7)2", "space_group": "P1", "property": "relaxed structure and formation energy", "method": {"name": "r²SCAN+U (U = 2.5 eV on Fe and 1 eV on V)", "program": "dft", "known_error": "On oxides and halides with a U in our tests, it missed measured formation enthalpies by 0.03 eV per atom and volumes by 1% on average. Its competing phases and elements may have used any of our builds. Put on one zero, their energies agreed within 0.13 meV per atom in nine of ten, but about one magnetic run in fifty ended in another state."}, "notes": ["A learned potential took the relaxation's first steps, and DFT finished it. No distortion of lower symmetry was looked for, except any that an order of spins or orbitals brings, so the crystal may be unstable against one.", "The hull is built from a list of measured and predicted phases of these elements, in the same method. Most of those were relaxed by a learned potential and then loosely by DFT, which in a few left the potential's cell as it was.", "The energies of the metals with a U, and of O₂, F₂ and Cl₂, each have a shift that is fitted to measured formation enthalpies.", "A label such as P1 counts that element's sites, in the structure's order.", "The formation energy is relative to fcc Ca, Fe's fitted energy, V's fitted energy, black P (measured enthalpies usually start from red P or else from white P, which lies higher) and O₂'s fitted energy.", "In our tests on oxides, the gap in r²SCAN with a U missed measured ones by 0.5 eV on average, and was about as often too wide as too narrow.", "r²SCAN+U can choose the wrong magnetic order, or give one to a crystal that really has none."], "caution": "Some of these results are doubtful; see the notes after them.", "values": {"formation_energy_eV_per_atom": -2.565, "energy_above_hull_meV_per_atom": 18, "band_gap_eV": 1.36, "gap_is_direct": true, "least_direct_gap_eV": 1.36, "density_g_per_cm3": 3.12, "volume_Å3_per_atom": 12.53, "magnetic_order": "ferrimagnetic", "kind_of_order_is_decided_in_this_method": false, "net_moment_μB_per_formula_unit": 3.0, "dimensions_of_bonding": 3, "is_polar": true, "nearest_neighbours_Å": {"P–O": 1.49, "Fe–O": 1.95, "V–O": 1.95, "Ca–O": 2.33}, "neighbours": {"Ca": "7 O at 2.33 to 2.87 Å [1 more O at 3.33 Å]", "Fe": "6 O at 1.95 to 2.15 Å [FeO₆ octahedron, uneven bonds, angles 82 to 101°]", "V": "6 O at 1.95 to 2.10 Å [VO₆ octahedron, angles 82 to 94°]", "P1, P2, P3 and P4": "4 O at 1.49 to 1.65 Å", "O1, O7 and O9": "1 P at 1.49 to 1.51 Å and 1 Fe at 1.95 to 1.99 Å (P–O–Fe 129 to 145°)", "O2, O8 and O13": "1 P at 1.53 to 1.55 Å, 1 V at 2.00 to 2.10 Å (P–O–V 128 to 143°) and 1 Ca at 2.33 to 2.41 Å", "O3 and O14": "1 P at 1.52 to 1.53 Å, 1 Fe at 2.02 to 2.15 Å and 1 Ca at 2.35 to 2.61 Å", "O4": "2 P at 1.58 and 1.61 Å (131° apart)", "O5": "2 P at 1.64 and 1.65 Å (128° apart) and 1 Ca at 2.52 Å", "O6, O10 and O11": "1 P at 1.50 Å and 1 V at 1.95 to 2.00 Å (P–O–V 133 to 159°)", "O12": "1 P at 1.53 Å, 1 Fe at 2.04 Å (P–O–Fe 132°) and 1 Ca at 2.87 Å"}, "shortest_distances_of_other_pairs_Å": {"Ca–P": 3.04, "Ca–V": 3.48, "Ca–Fe": 3.57}, "lowest_mixture_of_other_formulas": [{"formula": "CaFe2(P2O7)2", "space_group": "P-1", "share_of_atoms": 0.5, "formation_energy_eV_per_atom": -2.476, "structure_is_by_analogy": true}, {"formula": "CaV2(P2O7)2", "space_group": "P-1", "share_of_atoms": 0.5, "formation_energy_eV_per_atom": -2.69, "structure_is_by_analogy": true}], "energy_above_that_mixture_meV_per_atom": 18}, "structure": {"cell": {"a": 4.842, "b": 7.149, "c": 7.947, "alpha": 89.17, "beta": 88.82, "gamma": 73.11}, "sites": [["Ca", "1a", -0.0103, -0.0062, 0.0139], ["Fe", "1a", 0.012, 0.0052, 0.5646], ["V", "1a", 0.5688, 0.4749, 0.0732], ["P", "1a", 0.025, 0.6168, 0.8318], ["P", "1a", 0.1817, 0.2548, 0.2743], ["P", "1a", 0.4067, 0.2294, 0.7636], ["P", "1a", 0.5721, 0.8573, 0.3305], ["O", "1a", 0.0679, 0.2372, 0.4486], ["O", "1a", 0.1903, 0.6453, 0.9895], ["O", "1a", 0.1914, 0.1093, 0.7774], ["O", "1a", 0.235, 0.4529, 0.7198], ["O", "1a", 0.3642, 0.0345, 0.2143], ["O", "1a", 0.3749, 0.3855, 0.2626], ["O", "1a", 0.4009, 0.8448, 0.4887], ["O", "1a", 0.5454, 0.231, 0.9355], ["O", "1a", 0.6236, 0.1678, 0.6238], ["O", "1a", 0.6334, 0.6902, 0.2104], ["O", "1a", 0.7598, 0.5554, 0.8751], ["O", "1a", 0.8453, 0.9192, 0.3553], ["O", "1a", 0.9497, 0.293, 0.1392], ["O", "1a", 0.9527, 0.8107, 0.738]], "relaxed_in": "r²SCAN+U (U = 2.5 eV on Fe and 1 eV on V)", "before_relaxation": {"source": "a calculated one from the Alexandria database", "space_group": "P1", "cell": {"a": 4.919, "b": 7.196, "c": 8.138, "alpha": 89.27, "beta": 89.04, "gamma": 73.37}, "sites": [["Ca", "1a", 0, 0, 0], ["Fe", "1a", 0.0069, 0.006, 0.5624], ["V", "1a", 0.5702, 0.4755, 0.0743], ["P", "1a", 0.0288, 0.6203, 0.8332], ["P", "1a", 0.1812, 0.2493, 0.2722], ["P", "1a", 0.4102, 0.2338, 0.7627], ["P", "1a", 0.5631, 0.8541, 0.3339], ["O", "1a", 0.0707, 0.2341, 0.4447], ["O", "1a", 0.1956, 0.6532, 0.9864], ["O", "1a", 0.199, 0.1112, 0.7719], ["O", "1a", 0.2359, 0.4571, 0.7215], ["O", "1a", 0.3614, 0.0281, 0.2139], ["O", "1a", 0.3738, 0.3795, 0.2581], ["O", "1a", 0.3855, 0.8417, 0.4863], ["O", "1a", 0.5453, 0.2339, 0.9338], ["O", "1a", 0.6294, 0.176, 0.6275], ["O", "1a", 0.6317, 0.6839, 0.2183], ["O", "1a", 0.7683, 0.5575, 0.8799], ["O", "1a", 0.8302, 0.9172, 0.3656], ["O", "1a", 0.9498, 0.286, 0.1396], ["O", "1a", 0.9522, 0.8132, 0.7386]]}}, "notes_on_the_results": {"notes": ["Through its 7 O, Ca shares edges with 1 Fe, 1 V and 2 P, and corners with 1 Fe, 1 V and 4 P. Through its 6 O, Fe shares an edge with 1 Ca, and corners with 1 Ca and 6 P. Through its 6 O, V shares an edge with 1 Ca, and corners with 1 Ca and 6 P. Through their 4 O, P1 and P2 each share an edge with 1 Ca, and corners with 1 Fe, 2 V and 1 P (P–O–P 128 to 131°). Through their 4 O, P3 and P4 each share corners with 2 Ca, 2 Fe, 1 V and 1 P (P–O–P 128 to 131°).", "The magnetic order is undecided, since the lowest states are too close to rank with confidence.", "Occupations of the d shells' natural orbitals, out of 1 for each spin, with U = 2.5 eV on Fe and 1 eV on V: Fe, majority 1.00, 0.99 × 4 and minority 0.22, 0.21, 0.10, 0.09, 0.06; V, majority 0.99 × 2, 0.24, 0.19, 0.14 and minority 0.21, 0.18, 0.10, 0.07, 0.06.", "The electrons with a U may settle in several states, and this is the lowest that a search found in this cell.", "The band gap is direct, at a point near k = (0.49, 0.21, −0.28). Both edges of the gap belong to the minority spin. The valence bands are as high at the zone-boundary point k = (0.5, 0, 0), to within 0.01 eV. The conduction bands are as low at the zone-boundary point k = (0.5, 0.5, 0), to within 0.01 eV. Here k is in the reciprocal axes of the conventional cell."]}, "run_times": {"relaxation_and_ground_state": ["The learned potential PET-OMat, first guess at the structure, which DFT may not use (21 atoms): 12 s on 4 vCPUs (AMD EPYC).", "r²SCAN+U single point, 29 runs: from 11 s (21 atoms, 48 k-points, spin-polarised, light settings) to 2.9 min (42 atoms, 80 k-points, spin-polarised) on 16 vCPUs, summing to 22 min.", "r²SCAN+U single point, 3 runs (21 atoms, light settings): from 22 s to 30 s (both of those: 24 k-points, spin-polarised) on 4 vCPUs (AMD EPYC), summing to 76 s.", "r²SCAN+U search for the lowest filling of the orbitals, 2 runs (21 atoms, 12 k-points, spin-polarised, light settings): 36 s to 1.8 min each on 4 vCPUs (AMD EPYC).", "r²SCAN+U relaxation, 3 runs (21 atoms): from 27 s (45 k-points, 8 steps) to 51 s (45 k-points, spin-polarised, 7 steps) on 16 vCPUs (AMD EPYC), summing to 1.8 min.", "r²SCAN+U single point with band energies, 3 runs (21 atoms, 160 k-points, spin-polarised): from 49 s (bands at 15 k-points) to 85 s (bands at 156 k-points) on 16 vCPUs (AMD EPYC), summing to 3.3 min.", "Together these used 7.6 vCPU-hours."]}}